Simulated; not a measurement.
{"formula": "Lu2PoS2", "space_group": "Immm", "property": "spin–orbit splittings at the band edges", "method": {"name": "r²SCAN with spin–orbit coupling", "program": "dft", "known_error": "In our tests on 11 semiconductors with no atom heavier than tellurium, r²SCAN's split-off energies were typically 5% under the measured ones (in Carrier and Wei, arXiv:cond-mat/0403409), while its gaps are usually too narrow, and its spin splittings have had only one test against measurement (Sakano et al., arXiv:1205.3005)."}, "notes": ["The bands, and so the gap, were made self-consistent with spin–orbit coupling, with no atom moved.", "The crystal has an inversion, which with time reversal keeps every level twofold, so no band's spins are split.", "Coordinates of k are in the reciprocal axes of the conventional cell.", "The remaining notes are on the crystal's structure and ground state.", "Nearly all the compounds of Po from which the hull is built are copies of like elements' compounds, so a missing competing phase is likelier than usual.", "Without spin–orbit coupling, the gap in r²SCAN+rVV10 of a compound of Pb, Bi or Po can be far wider than the real one, as it is in PbTe and Bi₂Te₃.", "With spin–orbit coupling a gap in r²SCAN+rVV10 is usually too narrow, so it needn't be nearer the real one than the gap without."], "structure": {"cell": {"a": 4.111, "b": 5.235, "c": 13.282}, "sites": [["Lu", "4i", 0, 0, 0.1706], ["Po", "2b", 0, 0.5, 0.5], ["S", "4j", 0.5, 0, 0.2988]], "relaxed_in": "r²SCAN+rVV10", "starting_structure": "a guess, made by putting other elements into another crystal's structure, with its cell estimated from like compounds, by learned potentials and a fit to DFT's volumes"}, "values": {"r²SCAN_gap_without_the_coupling_eV": 1.66, "r²SCAN_gap_with_the_coupling_eV": 1.29, "valence_top_at": "Γ", "conduction_bottom_at": "near k = (0.28, 0, 0.99)", "valence_spin_splitting_meV": 0, "valence_spin_splitting_coefficient_α_eV_Å": 0, "conduction_spin_splitting_meV": 0, "conduction_spin_splitting_coefficient_α_eV_Å": 0}, "ground_state": {"method": "r²SCAN+rVV10", "program": "dft", "energy_above_hull_meV_per_atom": 21, "magnetic_order": "none"}, "notes_on_the_results": {"notes": ["Without the coupling, the valence edge at Γ has three levels within 624 meV. With it, the second pair of levels there lies 580 meV lower than the first, and the third 1.76 eV lower. The closest fit to one threefold level has a split-off energy of 1.39 eV. That doesn't count as a value, since levels so far apart may be unrelated, and fit by chance.", "Without the coupling, the conduction edge isn't a threefold level that lies clear of the other bands, so it gets no split-off energy."]}, "run_times": {"this_property": ["r²SCAN single point, 2 runs (5 atoms): 4 s (72 k-points) and 27 s (288 k-points) on 4 vCPUs.", "r²SCAN single point with band energies, 3 runs (5 atoms, 72 k-points): from 4 s (bands at 11 k-points) to 16 s (bands at 78 k-points) on 4 vCPUs, summing to 29 s.", "r²SCAN+SOC single point with band energies (5 atoms, 72 k-points, with a search for the band edges over many further k-points): 88 s on 16 vCPUs (Intel Xeon).", "Together these used 27 vCPU-minutes."]}}